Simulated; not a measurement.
{"formula": "MnFePd6", "space_group": "P4/mmm", "property": "plasma frequency and Fermi velocity", "method": {"name": "r²SCAN", "program": "The DFT code and BoltzTraP2 26.3.1", "known_error": "In our tests on 28 metals, its plasma frequencies missed the measured ones by 13% in the median and were mostly too high, most of all in the magnets Fe and FeSn, at 1.7 and 2.6 times the measured."}, "notes": ["BoltzTraP2 interpolated the bands from 1092 irreducible k-points. The sums over the Fermi surface are at 300 K, without spin–orbit coupling. The plasma frequency is Drude's, unscreened. All electrons are taken to have one mean free path λ, which isn't calculated. Correlations that make electrons heavier are left out.", "These are the figures of the magnetic order that is given, and can change much with that order.", "The remaining notes are on the crystal's structure and ground state.", "r²SCAN can give a metal moments that are too large, or that the real one lacks, and can choose the wrong order."], "structure": {"cell": {"a": 3.88, "c": 7.751}, "sites": [["Mn", "1a", 0, 0, 0], ["Fe", "1b", 0, 0, 0.5], ["Pd", "1c", 0.5, 0.5, 0], ["Pd", "1d", 0.5, 0.5, 0.5], ["Pd", "4i", 0, 0.5, 0.2548]], "relaxed_in": "r²SCAN", "starting_structure": "a calculated one from the Materials Project"}, "values": {"plasma_frequency_eV": 5.5, "rms_fermi_velocity_1e5_m_per_s": 5.14, "resistivity_times_mean_free_path_1e-16_ohm_m2": 10.7, "lowest_plasma_frequency_eV": 5.45, "highest_plasma_frequency_eV": 5.53, "resistivity_times_mean_free_path_along_best_axis_1e-16_ohm_m2": 10.4, "resistivity_times_mean_free_path_along_worst_axis_1e-16_ohm_m2": 11.4, "spin_polarisation_of_current_percent": 47}, "ground_state": {"method": "r²SCAN", "program": "dft", "energy_above_hull_meV_per_atom": 0, "magnetic_order": "ferromagnetic"}, "notes_on_the_results": {"notes": ["The plasma frequency is 5.53 eV in the ab plane and 5.45 along c, with a root mean square of 5.50.", "The resistivity times λ is 10.4 × 10⁻¹⁶ Ω m² in the ab plane and 11.4 along c, with a harmonic mean of 10.7.", "The mean plasma frequency is 4.71 eV for the majority spin and 2.84 eV for the minority spin, which add in squares. In these sums the two spins have 0.15 and 0.49 states per eV and atom, with root-mean-square velocities of 9.05 and 3.04 × 10⁵ m/s. With one relaxation time, the current's spin polarisation is 47%, in favour of the majority spin."]}, "run_times": {"this_property": ["r²SCAN single point with band energies, 9 runs (8 atoms, 810 k-points, spin-polarised): from 15 s (bands at 72 k-points) to 31 s (bands at 320 k-points) on 16 vCPUs (AMD EPYC), summing to 3.4 min.", "BoltzTraP2, band interpolation and Boltzmann transport, 4 runs (8 atoms, 14 bands): from 29 s (175 irreducible k-points) to 41 s (1,092 irreducible k-points) on 4 vCPUs (AMD EPYC), summing to 2.3 min.", "Together these used 64 vCPU-minutes."]}}